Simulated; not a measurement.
{"formula": "ZnSiP", "space_group": "C2/m", "property": "band gap", "method": {"name": "HSE06, without phonons or spin–orbit coupling, but for the values that name the coupling", "program": "dft", "known_error": "In our tests on 27 semiconductors to which it gave under 1 eV, HSE06 missed the measured gap by 0.2 eV on average."}, "notes": ["The change that spin–orbit coupling makes to the gap is from HSE06 made self-consistent with it.", "Coordinates of k are in the reciprocal axes of the conventional cell."], "caution": "The crystal's structure or ground state is in some doubt; see the notes after the results.", "structure": {"cell": {"a": 6.875, "b": 3.97, "c": 8.817, "beta": 108}, "sites": [["Zn", "4i", 0.166, 0, 0.3631], ["Si", "4i", 0.3151, 0, 0.955], ["P", "4i", 0.1859, 0, 0.6851]], "relaxed_in": "r²SCAN", "starting_structure": "a calculated one from the Alexandria database"}, "values": {"band_gap_eV": 0.37, "gap_type": "indirect", "valence_top_at": "zone-boundary point k = (0, 0, 0.5)", "conduction_bottom_at": "zone-boundary point k = (1, 0, −0.5)", "least_direct_gap_eV": 0.84, "least_direct_gap_at": "zone-boundary point k = (0, 0, 0.5)", "band_gap_with_spin_orbit_eV": 0.37, "least_direct_gap_with_spin_orbit_eV": 0.83}, "ground_state": {"method": "r²SCAN", "program": "dft", "energy_above_hull_meV_per_atom": 67, "band_gap_eV": 0.0, "magnetic_order": "none"}, "notes_on_the_results": {"notes": ["The remaining notes are on the crystal's structure and ground state.", "The ground state's bands, in r²SCAN, touch or overlap only slightly, and that functional can close a real gap."]}, "run_times": {"this_property": ["HSE06 single point with band energies, 2 runs (6 atoms, 144 k-points, bands at 5 k-points): 12 to 14 s each on 16 vCPUs (AMD EPYC).", "r²SCAN+SOC single point with band energies (6 atoms, 96 k-points, with a search for the band edges over many further k-points): 8 s on 16 vCPUs (AMD EPYC).", "HSE06+SOC single point with band energies, 2 runs (6 atoms, 144 k-points): 76 s (bands at 3 k-points) and 80 s (bands at 5 k-points) on 16 vCPUs (AMD EPYC).", "Together these used 51 vCPU-minutes."]}}